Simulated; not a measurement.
{"step": "C6H6* + O* → cyclo[CCHCHCHCHCH]* + OH*", "abbreviations": {"C6H6": "benzene, C6H6"}, "face": "Ir(100)", "about": "Part of a network of reactions for the thermal atomic layer deposition of Ir on itself. The slab was cut from the crystal at rev-vdW-DF2's lattice (a = 3.859 Å), and is 7.7 Å thick, with its lowest 60% of atoms held. In rev-vdW-DF2 its surface energy is 22% above that of the lowest face that was tried, (111). In rev-vdW-DF2's tests of this slab with Cl, CO and an adatom, a finer k-mesh than the energies' moved an energy of adsorption by up to 0.009 eV (0.5%), a wider cell (where the site was the same) by 0.02 eV (0.9%), and more held layers by 0.06 eV (3.3%), where the percentages are of those energies' mean size. This face is as it was cut. A real clean Ir(100) takes on a denser, nearly hexagonal top layer, which many adsorbates undo, and which wasn't calculated.", "method": "Plane-wave PAW DFT in our DFT code. rev-vdW-DF2 made the structures and vibrations, from starts that learned potentials proposed, and r²SCAN+rVV10, optB88-vdW and RPBE are single points on those structures. optB88-vdW is close kin to rev-vdW-DF2, so their agreement shows little, and RPBE has no dispersion, so it binds large fragments too weakly. A star marks what is adsorbed. Each fragment is alone in its cell on a clean face, where a film that grows is crowded and rough. Energies are electronic, with no zero-point energy unless they say so. The slab is Ir80, with its lowest 48 atoms held, in a cell of 1.19 nm² by 22.5 Å, with a dipole correction. Its k-mesh is 2×2 shifted for structures and 3×3 shifted for energies, which are extrapolated from a Gaussian smearing of 0.2 eV. Each energy had a search for lower electronic states. rev-vdW-DF2's also tested for a magnet, and the other methods have spin only where it found one. Wavenumbers are with the slab held still, so by the reduced mass the stretch of a bond to one of its atoms is too low, by up to about half where that atom is much the lighter. Reactants and products are each at their lowest found, and apart, from runs that aren't among those timed here. Atoms count as bonded within 1.22 times the sum of their covalent radii plus 0.1 Å, and hollows of different stacking aren't told apart.", "search": "The learned potential PET-MAD began 18 scans and 40 guesses with the bonds half made, and refined the lowest, which it also tried at 24 other places. Another learned potential climbed from 32 copies of the lowest tops. DFT tried 1 of the lowest paths, and a lower one may exist. Moves between sites and conformers are taken to be faster than the step. One calculator jumped between all these structures, which is the likely cause of any warning on its trajectory's energy.", "known_errors": ["Against 15 barriers of small molecules on Ru, Rh, Ir and NiAl, derived from measurements (three are those of functionals that match molecular beams, one of them RPBE), the mean absolute error was 0.41 eV (46% of the mean size) in rev-vdW-DF2, 0.50 (55%) in r²SCAN+rVV10, 0.35 (39%) in optB88-vdW and 0.16 (18%) in RPBE. On average rev-vdW-DF2 put the 7 from the gas 0.56 eV (77%) too low, the 5 splittings on the surface 0.29 eV (31%) too low and the 3 recombinations 0.28 eV (22%) too high. In rev-vdW-DF2, 29 differences between them of over 0.2 eV (0.87 on average) were 58% off, and 86% had the right sign. So rev-vdW-DF2 missed our pass mark (0.2 eV and 25%, with differences under 50% off and 85% right in sign). RPBE met it. Trends between faces are barely tested. No measured case had a halogen, a precursor or a large ligand, or was on Mo or a silicide.", "A random 162 steps were searched again on PET-MAD alone, about three times as hard and from another seed. In rev-vdW-DF2 its top was over 0.1 eV lower (about 14% of a typical barrier) in 24, and that much higher in 11. Only 10 of the lower ones were converged saddles that lead to the products, and those were at most 0.5 eV lower.", "As a test of the program alone, VASP made r²SCAN+rVV10 single points on the same structures for 1099 steps of smaller fragments without spin. Its barriers differed from our DFT code's by a mean 0.004 eV (0.6% of their mean size), and by at most 0.03."], "outcome": "The top is a saddle that was converged on DFT's forces, with a negative curvature along its mode. DFT relaxations from its two sides gave the structures before and after it. Those could stop at 0.05 eV/Å, so either may be a shelf and no true minimum.", "top_above_the_reactants_eV": {"rev-vdW-DF2": 1.1, "r²SCAN+rVV10": 1.11, "optB88-vdW": 1.17, "RPBE": 1.18, "range": "0.08 eV, 7% of their mean size (0.07 eV without RPBE)"}, "reaction_energy_eV": {"rev-vdW-DF2": 0.63, "r²SCAN+rVV10": 0.58, "optB88-vdW": 0.68, "RPBE": 0.64, "range": "0.10 eV, 16% of their mean size (0.10 eV without RPBE)", "signs": "agree"}, "rates": {"about": "By transition-state theory, at kT/h over the highest in free energy of the top and the two sides, with no tunnelling, diffusion or count of equivalent paths. Where two fragments meet, a constant is per site, and is to be multiplied by both coverages. The adsorbate's atoms vibrate harmonically on a rigid slab, with imaginary modes and those under 50 cm⁻¹ raised to that, which understates the entropy of what is loosely bound.", "°C": [200, 300, 400], "forward": {"rev-vdW-DF2_zero_point_change_to_the_top_eV": -0.1, "rev-vdW-DF2_prefactor_over_the_top_at_300_°C_per_s": "1.6e+12", "log10_rate_constant_per_s": {"rev-vdW-DF2": [1.5, 3.4, 4.7], "r²SCAN+rVV10": [1.4, 3.3, 4.6], "optB88-vdW": [0.8, 2.8, 4.2], "RPBE": [0.7, 2.7, 4.1], "range": [0.8, 0.7, 0.6], "range_without_RPBE": [0.7, 0.6, 0.5]}}, "backward": {"rev-vdW-DF2_zero_point_change_to_the_top_eV": -0.08, "rev-vdW-DF2_prefactor_over_the_top_at_300_°C_per_s": "3.2e+12", "log10_rate_constant_per_s": {"rev-vdW-DF2": [8.3, 9.0, 9.5], "r²SCAN+rVV10": [7.7, 8.5, 9.1], "optB88-vdW": [8.1, 8.9, 9.4], "RPBE": [7.6, 8.4, 9.0], "range": [0.7, 0.6, 0.5], "range_without_RPBE": [0.6, 0.5, 0.4]}}}, "in_rev-vdW-DF2": {"apart": {"C6H6*": "C to 1 Ir (×6)", "O*": "O to 2 Ir", "cyclo[CCHCHCHCHCH]*": "C to 2 Ir; C to 1 Ir (×5)", "OH*": "O to 2 Ir"}, "along_the_path": {"before": {"eV_against_the_top_on_the_structures_mesh": -1.15, "parting_C11–H12_Å": 1.09, "forming_H12–O13_Å": 2.15, "bonded": "C to 1 Ir (×6); O to 2 Ir"}, "top": {"eV_against_the_top_on_the_structures_mesh": 0.0, "parting_C11–H12_Å": 1.67, "forming_H12–O13_Å": 1.06, "bonded": "C to 1 Ir (×6); O to 2 Ir"}, "after": {"eV_against_the_top_on_the_structures_mesh": -0.32, "parting_C11–H12_Å": 2.97, "forming_H12–O13_Å": 0.98, "bonded": "C to 1 Ir (×5); C to 2 Ir; O to 2 Ir"}}, "at_the_top": {"bonds_to_the_slab_Å": {"C1–Ir(s)": [2.11], "C3–Ir(s)": [2.26], "C5–Ir(s)": [2.27], "C7–Ir(s)": [2.13], "C9–Ir(s)": [2.25], "C11–Ir(s)": [2.14], "O13–Ir(s)": [2.07, 2.08]}, "own_bonds_Å": {"C1–C3": 1.48, "C3–C5": 1.43, "C5–C7": 1.47, "C7–C9": 1.48, "C1–C11": 1.47, "C9–C11": 1.43}, "bader_charge_e": -0.75, "bader_charges_e": {"C1": -0.09, "C3": -0.08, "C5": -0.07, "C7": -0.09, "C9": -0.08, "C11": -0.27, "O13": -0.94}, "work_function_eV": {"clean": 5.81, "with_it": 4.93}, "d_band_centre_of_the_bonded_atoms_when_clean_eV": -2.02, "largest_move_of_a_slab_atom_Å": 0.15, "wavenumbers_cm-1": "126i 106 142 227 326 333 344 386 434 456 537 548 550 627 777 800 819 850 856 878 906 928 955 1028 1070 1123 1167 1195 1272 1287 1311 1348 1399 1969 3003 3024 3046 3059 3076", "structure_Å": "C1 0.00 0.00 2.05; H2 0.67 0.69 2.58; C3 0.33 -1.43 2.18; H4 1.30 -1.68 2.62; C5 -0.70 -2.43 2.18; H6 -0.46 -3.42 2.58; C7 -2.12 -2.06 2.12; H8 -2.80 -2.71 2.69; C9 -2.44 -0.62 2.12; H10 -3.41 -0.34 2.54; C11 -1.42 0.36 1.95; H12 -1.30 2.03 1.91; O13 -1.13 3.02 1.57; Ir(s) 0.31 0.37 0.00; Ir(s) 0.30 -2.38 0.14; Ir(s) -2.50 -2.38 0.05; Ir(s) -2.51 0.39 0.11; Ir(s) -2.54 3.16 0.07; Ir(s) 0.31 3.13 0.08"}}, "run_times": ["a search for a fragment's poses with the learned potential PET-MAD (92 atoms): 662 s on 16 vCPUs (AMD EPYC).", "a search for a step's saddles with the learned potential PET-MAD (93 atoms): 1,022 s on 16 vCPUs (Intel Xeon).", "rev-vdW-DF2 search for a saddle and its ends in our DFT code, with the learned potential PET-MAD choosing the steps (93 atoms): 654 s on 16 vCPUs (AMD EPYC).", "rev-vdW-DF2 relaxation of a slab in our DFT code (80 atoms): 58 s on 16 vCPUs (Intel Xeon).", "rev-vdW-DF2 single point on a slab in our DFT code, with a search for lower electronic states, 3 runs (80 to 93 atoms): 42 to 522 s each on 16 vCPUs (AMD EPYC, Intel Xeon).", "r²SCAN+rVV10 single point on a slab in our DFT code, with a search for lower electronic states, 2 runs (80 to 93 atoms): 184 to 353 s each on 16 vCPUs (AMD EPYC, Intel Xeon).", "optB88-vdW single point on a slab in our DFT code, with a search for lower electronic states, 2 runs (80 to 93 atoms): 78 to 99 s each on 16 vCPUs (AMD EPYC, Intel Xeon).", "RPBE single point on a slab in our DFT code, with a search for lower electronic states, 2 runs (80 to 93 atoms): 73 to 84 s each on 16 vCPUs (AMD EPYC, Intel Xeon).", "searches for saddles and their ends with a learned potential, and not DFT (93 atoms): 23 s on one shared H100.", "rev-vdW-DF2 force constants of an adsorbate by finite differences in our DFT code, 3 runs (93 atoms): 429 to 2,299 s each on 16 vCPUs (AMD EPYC, Intel Xeon)."]}